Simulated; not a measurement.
{"material": "V₃Pd on c-BN(110)", "family": "contacts to nitride semiconductors", "design": {"semiconductor": "c-BN", "face": "(110)", "contact": "V3Pd"}, "name": "V₃Pd on c-BN(110)", "semiconductor": "c-BN", "semiconductor_face": "(110)", "contact": "V3Pd", "contact_structure": "relaxed from COD 1523039", "contact_space_group": "Pm-3n", "spin": "none, so any magnetic order is left out", "terminating_element": null, "segregated_element": null, "method": "Periodic cells of alternating semiconductor and contact, each with two interfaces and its own orientation of the contact, which takes the strain. The learned potential PET-MAD chose each cell's endings and arrangement. Our DFT code then relaxed all but the semiconductor's middle in r²SCAN (PAW, 480 eV). A barrier joins r²SCAN's Fermi level to the bulk's HSE06 band edges through the electrostatic potential in that middle, with spin–orbit coupling in the valence edge. It and the interface energy are means of the cell's two interfaces. The interface energy is against the bulk semiconductor and the strained contact, whose strain energy is the learned potential's, at the chemical potentials given, which are in the middle of any range that is left free, and against the pure element for any added atoms. That with no reservoir has each cell at the potentials that favour it least, of those that the two crystals allow. A relaxation has settled once its forces are under 0.12 eV/Å and the next step promises under 0.03 eV, or once they are under 0.35 eV/Å and two steps have gained under 0.03 eV.", "check_against_measurements": {"summary": "This method failed its comparison with measurements on such contacts. Against published electron barriers of 13 contacts on GaN and AlN, it was 1.16 eV off (root mean square), though studies of n-type and p-type layers differ by more than that among themselves. Within one study, the difference between two contacts was 1.00 eV off, which is worse than the 0.42 eV of predicting none. AlGaN₂, BN, most compounds and interface energies are unchecked. That comparison came before the search was made to favour stoichiometric faces, and a rerun of most of its cases was still worse than predicting none. The calculated gaps of GaN and AlN are 3.15 and 5.61 eV, against a measured 3.43 (Liu et al., MRS Proceedings) and 6.02 (Physical Review B 82, 075208, 2010). So these values are this method's, and aren't known to be a real contact's.", "properties": {}}, "notes": ["with one cell, the barrier is that of the arrangement found, and another search could give a different one", "every interface is clean and at 0 K; the search lets the outer 3 to 4 Å of each crystal mix, which for a reactive metal can take up most or all of the contact, as that may be only 11 Å thick", "the search is short and can miss the lowest arrangement, and the barriers have no image lowering or band bending", "the k-mesh is shifted to leave out the zone's centre, so states at a band's very edge aren't sampled; a negative barrier means that the Fermi level lies in the band, and its size is rough", "VASP supplied the band edges' small steps from the k-mesh to the true extrema, and the spin–orbit shift", "in choosing the cells, any more or less N than a stoichiometric face has was priced at whichever end of the semiconductor's range of chemical potentials favours it least"], "electron_barrier_eV": 3.26, "hole_barrier_eV": 2.52, "hse06_band_gap_eV": 5.78, "interface_energy_J_per_m2": 3.23, "interface_energy_with_no_reservoir_J_per_m2": 3.27, "values_are": "means over the cells", "cells_without_a_result": 0, "barrier_standard_error_eV": 0.27, "barrier_standard_error_is": "from the 0.27 eV by which such a contact's cells usually scatter", "chemical_potentials_against_the_elements_eV": {"B": -1.32, "N": -1.32, "V": -0.09, "Pd": -0.28}, "cells": [{"contact_face": "(110)", "contact_strains_percent": [6.9, 6.9], "area_angstrom2": 36.9, "formula": "B64N64Pd8V26", "electron_barrier_eV": 3.26, "hole_barrier_eV": 2.52, "interface_energy_J_per_m2": 3.23, "k_mesh": [6, 4, 1], "largest_force_eV_per_angstrom": 0.323, "relaxation_settled": true, "thickest_mixed_layer_angstrom": 0.0, "contact_atoms": 34, "contact_atoms_over_3.6_angstrom_from_the_semiconductors": 20, "structure_from_the_learned_potential": {"lattice_angstrom": [[5.11, 0.0, 0.0], [0.0, 7.227, 0.0], [-1.284, 1.808, 34.123]], "species": ["V", "V", "V", "V", "Pd", "Pd", "V", "V", "V", "V", "N", "B", "B", "N", "N", "N", "B", "B", "B", "B", "N", "N", "N", "N", "B", "B", "N", "N", "N", "B", "B", "B", "B", "N", "B", "B", "B", "N", "N", "B", "N", "N", "N", "B", "B", "B", "B", "N", "N", "N", "N", "N", "N", "N", "B", "B", "B", "B", "N", "N", "N", "N", "B", "B", "B", "B", "N", "N", "N", "N", "B", "B", "B", "B", "N", "N", "N", "N", "B", "B", "B", "B", "N", "N", "N", "N", "B", "B", "B", "B", "N", "N", "N", "N", "B", "B", "B", "B", "N", "N", "B", "B", "N", "N", "B", "B", "N", "N", "B", "N", "N", "B", "B", "B", "B", "N", "B", "B", "B", "N", "N", "N", "B", "B", "N", "N", "N", "N", "B", "B", "B", "B", "N", "N", "N", "B", "B", "N", "V", "V", "V", "V", "Pd", "Pd", "V", "V", "V", "V", "V", "V", "Pd", "Pd", "V", "V", "V", "V", "V", "V", "Pd", "Pd", "V", "V"], "cartesian_positions_angstrom": [[3.837, 3.218, -13.846], [1.282, 3.221, -13.842], [0.003, 0.461, -13.192], [2.555, 5.89, -13.046], [2.556, 1.552, -12.289], [5.107, 4.879, -12.239], [0.001, 2.118, -11.459], [2.555, 4.192, -11.326], [3.844, 6.914, -11.102], [1.271, 6.909, -11.103], [2.554, 2.716, -9.584], [1.287, 1.852, -9.549], [3.822, 1.851, -9.554], [-0.001, 2.656, -9.543], [0.0, 6.29, -9.513], [2.553, 6.324, -9.509], [1.289, 5.444, -9.496], [3.82, 5.445, -9.498], [-0.005, 3.6, -8.321], [2.552, 3.594, -8.308], [1.27, 4.489, -8.314], [3.831, 4.49, -8.315], [1.287, 0.89, -8.294], [3.829, 0.89, -8.3], [0.003, 0.009, -8.273], [2.56, 0.016, -8.248], [2.552, 2.708, -7.014], [-0.008, 2.705, -7.031], [-0.01, 6.326, -7.009], [1.265, 5.419, -7.006], [1.274, 1.81, -7.004], [3.827, 1.807, -7.013], [3.829, 5.416, -7.006], [2.547, 6.312, -7.011], [2.546, 3.611, -5.733], [-0.005, 3.608, -5.748], [5.108, -0.002, -5.728], [1.27, 4.514, -5.746], [3.825, 4.51, -5.746], [2.555, -0.004, -5.737], [1.277, 0.895, -5.74], [3.83, 0.9, -5.745], [2.552, 2.703, -4.468], [3.834, 5.416, -4.46], [1.272, 1.805, -4.461], [3.832, 1.803, -4.46], [1.276, 5.42, -4.46], [-0.005, 2.711, -4.473], [-0.002, 6.321, -4.466], [2.556, 6.322, -4.471], [3.832, 4.517, -3.194], [3.832, 0.903, -3.194], [1.278, 4.517, -3.194], [1.278, 0.903, -3.194], [0.0, 0.0, -3.194], [0.0, 3.613, -3.194], [2.555, 0.0, -3.194], [2.555, 3.613, -3.194], [0.0, 6.323, -1.916], [0.0, 2.71, -1.916], [2.555, 6.323, -1.916], [2.555, 2.71, -1.916], [1.278, 1.807, -1.916], [1.278, 5.42, -1.916], [3.832, 1.807, -1.916], [3.832, 5.42, -1.916], [1.278, 0.903, -0.639], [1.278, 4.517, -0.639], [3.832, 0.903, -0.639], [3.832, 4.517, -0.639], [2.555, 3.613, -0.639], [2.555, 7.227, -0.639], [5.11, 3.613, -0.639], [5.11, 7.227, -0.639], [2.555, 2.71, 0.639], [2.555, 6.323, 0.639], [0.0, 2.71, 0.639], [0.0, 6.323, 0.639], [3.832, 5.42, 0.639], [3.832, 1.807, 0.639], [1.278, 5.42, 0.639], [1.278, 1.807, 0.639], [3.832, 4.517, 1.916], [3.832, 0.903, 1.916], [1.278, 4.517, 1.916], [1.278, 0.903, 1.916], [0.0, 0.0, 1.916], [0.0, 3.613, 1.916], [2.555, 0.0, 1.916], [2.555, 3.613, 1.916], [0.0, 6.323, 3.194], [0.0, 2.71, 3.194], [2.555, 6.323, 3.194], [2.555, 2.71, 3.194], [1.278, 1.807, 3.194], [1.278, 5.42, 3.194], [3.832, 1.807, 3.194], [3.832, 5.42, 3.194], [1.272, 0.903, 4.461], [3.823, 0.901, 4.47], [5.106, -0.0, 4.461], [2.56, 3.614, 4.46], [3.835, 4.517, 4.469], [1.282, 4.518, 4.471], [0.003, 3.615, 4.462], [2.546, -0.006, 4.465], [2.549, 2.707, 5.742], [5.104, 6.317, 5.746], [3.83, 1.805, 5.734], [2.55, 6.318, 5.754], [5.106, 2.708, 5.744], [1.272, 1.801, 5.729], [3.828, 5.415, 5.74], [1.274, 5.414, 5.748], [2.551, -0.001, 7.012], [3.828, 0.897, 7.008], [5.108, -0.002, 7.007], [2.545, 3.617, 7.012], [5.104, 3.613, 7.016], [1.274, 0.901, 7.011], [1.267, 4.514, 7.03], [3.824, 4.514, 7.022], [3.821, 1.825, 8.249], [1.272, 1.819, 8.27], [2.552, 2.7, 8.297], [5.096, 2.692, 8.299], [2.544, 6.292, 8.313], [5.102, 6.298, 8.312], [3.827, 5.401, 8.318], [1.267, 5.407, 8.323], [5.094, 0.027, 9.492], [2.562, 0.024, 9.494], [3.829, 0.905, 9.505], [1.273, 0.872, 9.508], [1.264, 4.463, 9.544], [2.551, 3.658, 9.55], [5.087, 3.656, 9.55], [3.818, 4.517, 9.588], [2.542, 1.485, 11.101], [5.113, 1.489, 11.102], [3.821, 5.989, 11.333], [1.267, 3.924, 11.46], [1.266, 6.68, 12.238], [3.826, 3.347, 12.299], [3.826, 0.464, 13.046], [1.275, 2.26, 13.194], [2.556, 5.029, 13.84], [5.103, 5.024, 13.843], [1.274, 0.421, 14.676], [3.824, 2.336, 14.662], [3.827, 6.822, 15.5], [1.269, 3.221, 15.52], [3.826, 4.129, 16.193], [1.273, 5.891, 16.218], [2.554, 1.4, 17.059], [5.106, 1.399, 17.058], [1.272, 4.131, 17.934], [3.827, 5.895, 17.913], [3.826, 3.217, 18.604], [1.272, 6.829, 18.627], [3.83, 0.427, 19.452], [1.271, 2.345, 19.472]]}, "structure_relaxed_in_r2scan": {"lattice_angstrom": [[5.11, 0.0, 0.0], [0.0, 7.227, 0.0], [-1.283, 1.801, 34.127]], "species": ["V", "V", "V", "V", "Pd", "Pd", "V", "V", "V", "V", "N", "B", "B", "N", "N", "N", "B", "B", "B", "B", "N", "N", "N", "N", "B", "B", "N", "N", "N", "B", "B", "B", "B", "N", "B", "B", "B", "N", "N", "B", "N", "N", "N", "B", "B", "B", "B", "N", "N", "N", "N", "N", "N", "N", "B", "B", "B", "B", "N", "N", "N", "N", "B", "B", "B", "B", "N", "N", "N", "N", "B", "B", "B", "B", "N", "N", "N", "N", "B", "B", "B", "B", "N", "N", "N", "N", "B", "B", "B", "B", "N", "N", "N", "N", "B", "B", "B", "B", "N", "N", "B", "B", "N", "N", "B", "B", "N", "N", "B", "N", "N", "B", "B", "B", "B", "N", "B", "B", "B", "N", "N", "N", "B", "B", "N", "N", "N", "N", "B", "B", "B", "B", "N", "N", "N", "B", "B", "N", "V", "V", "V", "V", "Pd", "Pd", "V", "V", "V", "V", "V", "V", "Pd", "Pd", "V", "V", "V", "V", "V", "V", "Pd", "Pd", "V", "V"], "cartesian_positions_angstrom": [[3.818, 3.268, -13.868], [1.292, 3.268, -13.867], [-0.002, 0.403, -13.174], [2.555, 5.881, -13.046], [2.554, 1.542, -12.363], [5.11, 4.836, -12.22], [0.001, 2.108, -11.461], [2.555, 4.178, -11.367], [3.83, 6.939, -11.105], [1.279, 6.938, -11.106], [2.556, 2.744, -9.586], [1.288, 1.883, -9.551], [3.825, 1.882, -9.548], [0.002, 2.68, -9.554], [-0.0, 6.293, -9.527], [2.554, 6.334, -9.507], [1.288, 5.427, -9.51], [3.821, 5.426, -9.505], [0.005, 3.611, -8.329], [2.555, 3.599, -8.313], [1.279, 4.503, -8.308], [3.836, 4.498, -8.3], [1.277, 0.901, -8.313], [3.824, 0.898, -8.306], [-0.002, 0.008, -8.295], [2.549, 0.024, -8.266], [2.557, 2.705, -7.007], [0.001, 2.704, -7.027], [0.005, 6.328, -7.007], [1.277, 5.42, -7.015], [1.279, 1.81, -7.02], [3.833, 1.811, -7.016], [3.838, 5.426, -7.01], [2.555, 6.318, -7.013], [2.563, 3.614, -5.742], [0.007, 3.615, -5.757], [5.111, 0.005, -5.735], [1.286, 4.518, -5.749], [3.84, 4.519, -5.749], [2.558, -0.001, -5.739], [1.28, 0.901, -5.743], [3.835, 0.901, -5.742], [2.554, 2.709, -4.466], [3.835, 5.424, -4.469], [1.278, 1.81, -4.471], [3.831, 1.811, -4.472], [1.283, 5.422, -4.468], [-0.001, 2.711, -4.478], [0.004, 6.324, -4.466], [2.559, 6.327, -4.466], [3.832, 4.517, -3.194], [3.832, 0.903, -3.194], [1.278, 4.517, -3.194], [1.278, 0.903, -3.194], [0.0, 0.0, -3.194], [0.0, 3.613, -3.194], [2.555, 0.0, -3.194], [2.555, 3.613, -3.194], [0.0, 6.323, -1.916], [0.0, 2.71, -1.916], [2.555, 6.323, -1.916], [2.555, 2.71, -1.916], [1.278, 1.807, -1.916], [1.278, 5.42, -1.916], [3.832, 1.807, -1.916], [3.832, 5.42, -1.916], [1.278, 0.903, -0.639], [1.278, 4.517, -0.639], [3.832, 0.903, -0.639], [3.832, 4.517, -0.639], [2.555, 3.613, -0.639], [2.555, 7.227, -0.639], [5.11, 3.613, -0.639], [5.11, 7.227, -0.639], [2.555, 2.71, 0.639], [2.555, 6.323, 0.639], [0.0, 2.71, 0.639], [0.0, 6.323, 0.639], [3.832, 5.42, 0.639], [3.832, 1.807, 0.639], [1.278, 5.42, 0.639], [1.278, 1.807, 0.639], [3.832, 4.517, 1.916], [3.832, 0.903, 1.916], [1.278, 4.517, 1.916], [1.278, 0.903, 1.916], [0.0, 0.0, 1.916], [0.0, 3.613, 1.916], [2.555, 0.0, 1.916], [2.555, 3.613, 1.916], [0.0, 6.323, 3.194], [0.0, 2.71, 3.194], [2.555, 6.323, 3.194], [2.555, 2.71, 3.194], [1.278, 1.807, 3.194], [1.278, 5.42, 3.194], [3.832, 1.807, 3.194], [3.832, 5.42, 3.194], [1.279, 0.899, 4.471], [3.832, 0.901, 4.462], [5.11, -0.003, 4.468], [2.563, 3.611, 4.47], [3.838, 4.515, 4.465], [1.281, 4.51, 4.477], [0.001, 3.608, 4.473], [2.556, -0.006, 4.47], [2.556, 2.703, 5.743], [5.108, 6.325, 5.751], [3.835, 1.804, 5.731], [2.553, 6.32, 5.755], [5.113, 2.702, 5.746], [1.279, 1.805, 5.742], [3.833, 5.412, 5.749], [1.273, 5.419, 5.753], [2.555, 0.004, 7.013], [3.833, 0.903, 7.01], [5.112, 0.006, 7.011], [2.554, 3.618, 7.018], [5.107, 3.617, 7.02], [1.28, 0.904, 7.018], [1.275, 4.515, 7.025], [3.83, 4.513, 7.023], [3.83, 1.829, 8.269], [1.276, 1.818, 8.298], [2.559, 2.706, 8.308], [5.102, 2.704, 8.309], [2.553, 6.308, 8.302], [5.113, 6.307, 8.3], [3.832, 5.409, 8.318], [1.278, 5.415, 8.333], [5.099, 0.006, 9.503], [2.564, 0.004, 9.507], [3.831, 0.907, 9.505], [1.277, 0.869, 9.524], [1.279, 4.481, 9.555], [2.563, 3.685, 9.548], [5.1, 3.688, 9.545], [3.829, 4.546, 9.583], [2.556, 1.514, 11.102], [5.105, 1.519, 11.1], [3.826, 5.97, 11.377], [1.274, 3.909, 11.459], [1.271, 6.638, 12.221], [3.827, 3.336, 12.389], [3.827, 0.461, 13.047], [1.272, 2.203, 13.178], [2.563, 5.074, 13.872], [5.091, 5.072, 13.872], [1.273, 0.422, 14.733], [3.825, 2.31, 14.717], [3.827, 6.837, 15.513], [1.271, 3.242, 15.5], [3.826, 4.152, 16.204], [1.272, 5.909, 16.213], [2.549, 1.436, 17.068], [5.105, 1.436, 17.067], [1.271, 4.153, 17.932], [3.826, 5.907, 17.919], [3.826, 3.239, 18.632], [1.272, 6.837, 18.62], [3.827, 0.418, 19.401], [1.27, 2.312, 19.428]]}}], "run_times": ["structure search with the learned potential PET-MAD (162 atoms): 1,156 s on 16 vCPUs (AMD EPYC).", "r²SCAN relaxation in our DFT code (162 atoms): 207 s on 16 vCPUs (Intel Xeon).", "r²SCAN single point in our DFT code (162 atoms): 649 s on 16 vCPUs (AMD EPYC)."]}